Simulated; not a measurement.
{"formula": "HfTcPtAl", "space_group": "F-43m", "property": "Bader charges", "method": {"name": "r²SCAN, with Bader's analysis of the density", "program": "our DFT code", "known_error": "In our tests on over 100 crystals, our DFT code's and VASP's mean charges of an element differed by 0.01 e in the median, and by about 0.3 e at most, in perchlorates, where our DFT code's match a calculation with all the electrons."}, "notes": ["A Bader charge is not an oxidation state: in a salt it's usually smaller, and in an alloy it also counts how the atoms share the space.", "Our own script averages the atoms' charges, and gives any maximum of the density on a bond between two like atoms of a non-metal or metalloid to those atoms.", "The values leave out spin–orbit coupling.", "The remaining notes are on the crystal's structure and ground state.", "The ground state's two gaps alone don't show whether spin–orbit coupling has inverted the bands.", "In an intermetallic compound, boride, carbide or silicide of a transition metal, the gap in r²SCAN can be too wide as well as too narrow."], "values": {"mean_charges_e": {"Hf": 1.69, "Tc": -1.18, "Pt": -2.29, "Al": 1.78}, "mean_basin_volumes_Å3": {"Hf": 11.9, "Tc": 20.2, "Pt": 24.2, "Al": 6.7}}, "structure": {"cell": {"a": 6.316}, "sites": [["Hf", "4a", 0, 0, 0], ["Tc", "4c", 0.25, 0.25, 0.25], ["Pt", "4d", 0.75, 0.75, 0.75], ["Al", "4b", 0.5, 0.5, 0.5]], "relaxed_in": "r²SCAN", "starting_structure": "a calculated one from the Alexandria database"}, "ground_state": {"method": "r²SCAN", "program": "our DFT code", "energy_above_hull_meV_per_atom": 21, "magnetic_order": "none"}, "run_times": {"this_property": ["Our DFT code, r²SCAN single point with Bader charges (4 atoms, 9×9×9 k-mesh): 12 s on 4 vCPUs (Intel Xeon)."]}}